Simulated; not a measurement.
{"formula": "Cu14AuAs", "space_group": "Amm2", "property": "Bader charges", "method": {"name": "r²SCAN, with Bader's analysis of the density", "program": "our DFT code", "known_error": "In our tests on over 100 crystals, our DFT code's and VASP's mean charges of an element differed by 0.01 e in the median, and by about 0.3 e at most, in perchlorates, where our DFT code's match a calculation with all the electrons."}, "notes": ["Sites are numbered by element in the order of the structure's list, and are given only where an element's atoms differ by 0.05 e or more.", "A Bader charge is not an oxidation state: in a salt it's usually smaller, and in an alloy it also counts how the atoms share the space.", "Our own script averages the atoms' charges, and gives any maximum of the density on a bond between two like atoms of a non-metal or metalloid to those atoms.", "Electrons between the atoms, as in an electride, count as an atom's unless the density has a maximum there.", "The values leave out spin–orbit coupling."], "structure": {"cell": {"a": 8.41, "b": 5.256, "c": 8.866}, "sites": [["Cu", "2a", 0, 0, 0], ["Cu", "2a", 0, 0, 0.5001], ["Cu", "4c", 0.24, 0, 0.1683], ["Cu", "4c", 0.2455, 0, 0.6676], ["Cu", "4d", 0, 0.2476, 0.7488], ["Cu", "4e", 0.5, 0.2466, 0.0866], ["Cu", "8f", 0.2386, 0.2482, 0.9219], ["Au", "2b", 0.5, 0, 0.3383], ["As", "2b", 0.5, 0, 0.8345]], "relaxed_in": "r²SCAN", "starting_structure": "a calculated one from the Alexandria database"}, "values": {"mean_charges_e": {"Cu": 0.05, "Au": -0.55, "As": -0.22}, "charges_of_unlike_sites_e": {"Cu1": 0.01, "Cu2": 0.02, "Cu3": 0.03, "Cu4": 0.03, "Cu5": 0.01, "Cu6": 0.17, "Cu7": 0.07}, "mean_basin_volumes_Å3": {"Cu": 11.6, "Au": 17.3, "As": 15.5}}, "ground_state": {"method": "r²SCAN", "program": "our DFT code", "energy_above_hull_meV_per_atom": 58, "magnetic_order": "none"}, "run_times": {"this_property": ["Our DFT code, r²SCAN single point with Bader charges (16 atoms, 1,080 k-points): 2.0 min on 16 vCPUs (Intel Xeon)."]}}